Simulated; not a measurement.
{"formula": "Sn", "space_group": "P6_3/mmc", "property": "relaxed structure and formation energy", "method": {"name": "r²SCAN", "program": "dft", "known_error": "On elements in our tests, it missed measured volumes by 1.5% on average. Its competing phases and elements may have used any of our builds. Put on one zero, their energies agreed within 0.13 meV per atom in nine of ten, but about one magnetic run in fifty ended in another state."}, "notes": ["A learned potential took the relaxation's first steps, and DFT finished it. No distortion of lower symmetry was looked for, except any that an order of spins or orbitals brings, so the crystal may be unstable against one.", "The values with spin–orbit coupling rest on a further run, with no atom moved. All the others leave it out.", "The hull is built from a list of measured and predicted phases of these elements, in the same method. Most of those were relaxed by a learned potential and then loosely by DFT, which in a few left the potential's cell as it was.", "The formation energy is relative to grey Sn."], "caution": "Some of these results are doubtful; see the notes after them.", "values": {"formation_energy_eV_per_atom": 0.017, "energy_above_hull_meV_per_atom": 17, "cohesive_energy_eV_per_atom": 3.24, "band_gap_eV": 0.0, "states_at_fermi_level_per_eV_per_atom": 0.02, "unenhanced_sommerfeld_coefficient_mJ_per_K2_per_mol_of_atoms": 0.05, "density_g_per_cm3": 5.57, "volume_Å3_per_atom": 35.37, "magnetic_order": "none", "formation_energy_with_spin_orbit_eV_per_atom": 0.017, "band_gap_with_spin_orbit_eV": 0.0, "states_at_fermi_level_with_spin_orbit_per_eV_per_atom": 0.02, "dimensions_of_bonding": 3, "is_polar": false, "nearest_neighbours_Å": {"Sn–Sn": 2.84}, "neighbours": {"Sn": "4 Sn (3 at 2.84 and 1 at 2.85 Å) [tetrahedron]"}}, "measured": ["Measured on Sn (β (white), I41/amd): Sommerfeld coefficient 1.78 mJ/(K²·mol of atoms).", "Measured on Sn (I41/amd): Sommerfeld coefficient 1.8 mJ/(K²·mol of atoms).", "Measured on Sn (I41/amd): Sommerfeld coefficient 1.78 mJ/(K² mol of atoms) (from the heat capacity).", "Measured on Sn (α, Fd-3m): band gap 0.0 eV (0 K).", "Measured on Sn (α (gray tin), Fd-3m): band gap 0.0 eV (zero-gap).", "Measured on Sn (I41/amd): cohesive energy 301.7 kJ/mol.", "Measured on Sn (phase not stated): cohesive energy 301 kJ/mol (atomization enthalpy at 0 K).", "Measured on Sn (β (body-centered tetragonal), I41/amd): cohesive energy 3.1 eV per atom.", "Measured on Sn (phase not stated): density 7.3 g/cm³ (293 K, higher of two allotrope values).", "Measured on Sn (white tin, I41/amd): density 7.3 g/cm³ (293 K).", "Measured on Sn (gray, Fd-3m): formation enthalpy -2.1 kJ/mol (298 K, relative to white Sn).", "Measured on Sn (grey, Fd-3m): formation enthalpy -2.19 kJ/mol (298 K).", "Measured on Sn (grey, Fd-3m): formation enthalpy -2.09 kJ/mol (298 K, relative to white Sn).", "Measured on Sn (I41/amd): volume 27.06 Å³/atom (298 K, diffraction).", "Measured on Sn (I41/amd): volume 27.05 Å³/atom (diffraction)."], "structure": {"cell": {"a": 4.629, "c": 7.623}, "sites": [["Sn", "4f", "1/3", "2/3", 0.0629]], "relaxed_in": "r²SCAN", "before_relaxation": {"source": "a calculated one from the Alexandria database", "space_group": "P6_3/mmc", "cell": {"a": 4.684, "c": 7.677}, "sites": [["Sn", "4f", "1/3", "2/3", 0.0624]]}}, "notes_on_the_results": {"notes": ["The states at the Fermi level are averaged over about 0.1 eV. Its bands overlap so little that this average may be what gives it most of them, so they and the Sommerfeld coefficient are only rough.", "Another structure of this formula, a measured one (COD 9008568) in space group Fd-3m, lies 17 meV per atom below the crystal. That structure has a formation energy of 0.000 eV per atom and 35.6 Å³ per atom, and is listed with 2 atoms in its primitive cell. On its own mesh of k-points, that structure's gap is zero in r²SCAN.", "No moments survive from a start with parallel spins.", "It has no gap, as the valence and conduction bands overlap, by at least 0.11 eV.", "With spin–orbit coupling it has no gap, as the valence and conduction bands overlap by at least 0.02 eV. Without it there is none, as they overlap by at least 0.11 eV. The two overlaps come from different k-points, so a change in them needn't all be the coupling's.", "Its bands, in r²SCAN, touch or overlap only slightly, and that functional can close a real gap."]}, "run_times": {"relaxation_and_ground_state": ["The learned potential PET-MAD, first guess at the structure, which DFT may not use (4 atoms): 14 s on 4 vCPUs (AMD EPYC).", "r²SCAN single point (4 atoms, 75 k-points, spin-polarised): 6 s on 4 vCPUs (AMD EPYC).", "r²SCAN relaxation, 2 runs (4 atoms): 9 s (320 k-points, 5 steps) and 10 s (196 k-points, 7 steps) on 4 vCPUs (AMD EPYC).", "r²SCAN single point with band energies, 3 runs (4 atoms, 196 k-points): from 5 s (bands at 12 k-points) to 9 s (bands at 91 k-points) on 4 vCPUs (AMD EPYC), summing to 20 s.", "r²SCAN single point with band energies (4 atoms, 196 k-points, bands at 426 k-points): 7 s on 16 vCPUs (AMD EPYC).", "r²SCAN single point with density of states (4 atoms, 1,176 k-points): 13 s on 4 vCPUs (AMD EPYC).", "r²SCAN+SOC single point with density of states (4 atoms, 1,176 k-points): 16 s on 16 vCPUs (AMD EPYC).", "r²SCAN+SOC single point with band energies (4 atoms, 1,176 k-points, bands at 12 k-points): 12 s on 16 vCPUs (AMD EPYC).", "Together these used 14 vCPU-minutes."]}}